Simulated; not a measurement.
{"material": "amorphous SiO₂/largely crystalline HfO₂ with an oxide layer of 75% La and 25% Nb", "family": "dipole layers between amorphous silica and largely crystalline hafnia", "design": {"dopant": "Nb", "codopant": "La", "share": 75}, "added_cations_1e14_per_cm2": {"La": 5.44, "Nb": 1.81}, "method": "Learned potentials made this structure. NEP89 quenched the two films, and PET-MAD relaxed them, and then, with every mass set to 25 u, melted the middle of the stack at 5000 K, held it at 3200 K for 4.5 ps, cooled it to 1400 K in 9 ps and then to 100 K, and relaxed it. r²SCAN in our DFT code at 500 eV (PAW, Γ point, dipole correction) then relaxed it for up to 12 steps, towards 0.12 eV/Å. Atoms tagged 0 stayed where the potentials put them, and those tagged 2 moved as one body. The undoped stacks' and crystalline oxides' values were calculated beforehand in our DFT code, with the same PAW files. A threshold shift is the vacuum step of a blank, which is the same stack with a layer of HfO₂, less this stack's.", "check_against_measurements": {"summary": "This method missed its check against measured shifts twice. At first, against the stack with no layer, only three of La, Al, Y, Mg and Sc had the right sign, where four were asked. The blank was brought in after that, and Ti, Ta, Sr and three lanthanides were tried, the last with Y standing in for them in the melt. Differences between layers were then 0.32 V off (root mean square), where 0.25 was allowed and predicting no change gives 0.44. Against the blank, ten of the 11 shifts were too negative, and two of the three measured as positive weren't reproduced. The most negative shift was about twice the largest reported for it, and for the four new elements with negative measured shifts, differences were no better than predicting none. So the check supports a large change's direction, and not its size. Most measured doses are unknown, and two values are inferred from abstracts. The other elements, and the gap, thickness and energy, are unchecked.", "properties": {"threshold shift": {"bar": "missed, with differences between layers 0.32 V off, where 0.25 was allowed and predicting no change gives 0.44, and two of three measured positive shifts not reproduced", "least_change_taken_as_resolved": "0.75 V"}}}, "limits": "There is no silicon channel, gate metal or fixed charge, and the layer was put at the interface by hand. The potentials have no explicit long-range electrostatics. PET-MAD's energies favour large dipoles more than r²SCAN's do, so it probably exaggerates differences between layers. The slab's free faces can set its gap. The melt's height is fixed by an assumed volume for each oxide, which the added thickness mostly repeats.", "zero_of_the_shifts": "The blank only adds HfO₂ to HfO₂, which should shift nothing, yet its vacuum step lies 0.26 ± 0.05 V from that of the stack with no layer, for an unknown cause. So the zero of these shifts is unsure by about that much, and those from the blank were mostly more negative than the measured ones.", "cells": 128, "threshold_shift_V": {"mean": -0.548, "standard_error": 0.065}, "added_thickness_angstrom": {"mean": 3.03, "standard_error": 0.023}, "slab_gap_r2SCAN_plus_HSE06_opening_eV": {"mean": 4.701, "standard_error": 0.04}, "energy_per_cation_from_crystalline_oxide_eV": {"mean": -0.492, "standard_error": 0.026}, "single_cells_shifts_V": [0.97, -0.26, -0.8, -1.22, -0.79, 0.91, -0.86, -2.26, -0.92, -1.47, -0.81, -1.01, -0.62, -2.2, -0.99, 0.11, -1.65, -0.25, -0.04, -0.36, -1.76, 1.19, -0.85, 0.85, -0.08, -0.14, -0.98, -0.89, 0.13, -0.95, -1.05, -1.59, -1.03, 0.1, 0.31, -2.29, -0.38, -1.31, -0.13, -0.14, -0.7, -0.38, -1.79, -0.2, -0.46, 0.55, 0.68, 0.85, -0.17, -0.74, 0.56, -0.83, -0.13, -0.22, -0.79, -0.49, -0.97, -1.31, -0.12, -0.55, -0.3, 0.53, 0.04, -0.87, -1.26, 0.03, -1.0, 0.11, -0.65, -0.67, -0.74, 0.9, 0.79, -1.59, -0.71, -1.03, -0.67, -2.11, -1.92, -0.2, -1.58, -0.63, -1.32, -1.1, -0.93, -1.38, -0.26, -0.42, -0.87, -0.71, -0.5, -0.18, 0.93, -0.4, -0.56, -0.1, -1.26, -0.54, -0.5, -1.25, -0.68, -0.91, 0.32, -0.06, -0.13, -0.51, -0.45, 1.29, -0.46, -0.95, 0.4, 0.86, -0.47, -0.57, -0.45, -1.14, -0.54, -1.69, -0.91, -0.15, -0.58, -0.46, 0.25, -0.8, -1.2, -0.58, -1.56, -0.35], "report": "Means over 128 cells, each ± its standard error. Of its oxygens, 41% also bind Si and 53% Hf. Its depths have a standard deviation of 1.9 Å.\nNb: effective coordination number 4.6, with Nb–O bonds of 1.92 Å. Of its oxygens, 19% also bind Si and 49% Hf. Its depths have a standard deviation of 1.5 Å.\nAgainst the stack with no layer, Si–O–Si bridges change by −1.6 ± 0.2 a cell, and oxygens on just one Si by +3.4 ± 0.4. Against the blank, whose HfO₂ itself opens about two bridges, they change by +0.4 ± 0.2 and −0.7 ± 0.4.\nThickness added to the stack with no layer: +3.03 ± 0.02 Å. The melt was held 3.06 Å taller, by an assumed 42.1 Å³ for each added cation with its oxygen, so this thickness mostly repeats an input.\nGap of the whole slab: 4.70 ± 0.04 eV, against 5.09 in the blank. It is r²SCAN's mean of 3.59 eV, plus the 1.11 eV that HSE06 adds in 4 of the cells.\nIn r²SCAN the highest filled state lies 94% on O, with 28% in the two unmelted outer layers. In r²SCAN the lowest empty state lies 50% on Nb, 34% on O, 9% on Hf, 6% on La, with 8% in the two unmelted outer layers. A state's shares are as our DFT code divides it among the atoms, and another division would give other shares.\nEnergy to take in a cation from La₂O₃ (space group 164, relaxed in r²SCAN in VASP) and Nb₂O₅ (space group 15, relaxed in r²SCAN in VASP): −0.49 ± 0.03 eV. It includes what the fast quench leaves in the glass.\nr²SCAN's root mean square force on the melted atoms was 0.19 eV/Å before it relaxed them. The largest force left in a cell has a median of 0.11 eV/Å, and is at most 1.56.", "run_times": ["melt and quench of 2 cells with the learned potential PET-MAD, 64 runs (166 atoms): 2,450 to 6,468 s each on 4 vCPUs (AMD EPYC, Intel Xeon).", "r²SCAN relaxation in our DFT code, 128 runs (166 atoms): 124 to 1,191 s each on 16 vCPUs (AMD EPYC, Intel Xeon).", "HSE06 single point in our DFT code, 4 runs (166 atoms): 526 to 824 s each on 16 vCPUs (AMD EPYC, Intel Xeon)."]}